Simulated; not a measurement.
{"formula": "CaNi4Si2", "space_group": "P4_2/mnm", "property": "orbital make-up of the electronic states", "method": {"name": "r²SCAN, with Löwdin's projections of the states", "program": "our DFT code", "known_error": "In our tests on 61 crystals, our DFT code and VASP agreed within 0.05 eV on a centre and 1 point on a share nine times in ten, but another choice of orbitals often changes a share by 10 to 60% of itself, and typically moves a centre by 0.1 eV, or by 0.3 for an early metal's d and 0.7 for a metal's p."}, "notes": ["Our DFT code projects the states on free atoms' orbitals, made orthogonal by Löwdin's method, and our own script averages over energy, so counts and shares are approximate.", "A shell's centre is the mean energy of the middle 80% of its filled states, over all its element's atoms, and its marks are the means around their 10% and 90% points. Its count includes its share of the bonds, so a formally empty shell has one too.", "Energies are from the Fermi level, and states are counted down to −12 eV, or −17 for Si 3p. A shell may have gaps between its marks, so its centre is a mean and needn't be a level. Weight in a distant band can pull a mark far out, and the centre too.", "Densities of states are of both spins, and are converged to about 5%, except beside narrow peaks and in dips. Those at the Fermi level are averaged over about 0.1 eV, so beside a steep edge they take in its tail.", "The rest of the states lies in shells that aren't named, such as most elements' outer s, or in no orbital, as between the atoms. Most metals' empty p shells aren't projected on, so their neighbours' counts and shares take in part of that weight.", "The empty d shell of Ca is projected on for the shares, and not for the counts.", "The d shell of Ca is wide enough to take in part of the neighbours' states, so its weight at the Fermi level can be too high."], "values": {"filled_shells": {"Ni 3d": {"electrons_per_atom": 8.9, "centre_eV": -2.19, "lower_mark_eV": -3.9, "upper_mark_eV": -0.9}, "Si 3p": {"electrons_per_atom": 3.2, "centre_eV": -3.82, "lower_mark_eV": -5.9, "upper_mark_eV": -1.2}}, "states_at_the_fermi_level_per_eV_per_atom": 0.51, "mean_states_per_eV_per_atom_in_ranges_from_the_fermi_level": {"−1.5 to 0 eV": 1.11, "−0.3 to 0 eV": 0.44, "0 to 0.3 eV": 0.62, "0 to 1.5 eV": 0.49}, "shares_at_the_fermi_level_percent": {"Ni 3d": 61, "Si 3p": 22, "Ca 3d": 7, "the rest": 10}, "states_at_the_fermi_level_per_eV_per_atom_of_its_element": {"Ca 3d": 0.24, "Ni 3d": 0.54, "Si 3p": 0.4}}, "structure": {"cell": {"a": 7.163, "c": 3.6}, "sites": [["Ca", "2a", 0, 0, 0], ["Ni", "8i", 0.16, 0.583, 0], ["Si", "4f", 0.2745, 0.2745, 0]], "relaxed_in": "r²SCAN", "starting_structure": "a calculated one from the Alexandria database"}, "ground_state": {"method": "r²SCAN", "program": "our DFT code", "energy_above_hull_meV_per_atom": 41, "magnetic_order": "none"}, "notes_on_the_results": {"notes": ["Within 1.5 eV of the Fermi level the density of states, per eV and atom and averaged over about 0.1 eV, is highest (2.21) at −1.30 eV. Within 1.5 eV of the Fermi level it is lowest (0.27) at the upper end of that range."]}, "run_times": {"this_property": ["Our DFT code, r²SCAN single point with density of states, 2 runs (14 atoms, 250 k-points, 1,458-point k-mesh for the density of states): 22 to 26 s each on 16 vCPUs (AMD EPYC).", "Of these, the runs added for the analysis of the shells (methods run: r²SCAN) used 6.9 vCPU-minutes.", "Of these, the runs added for the analysis of the Fermi level (methods run: r²SCAN) used 5.9 vCPU-minutes.", "A calculation may also rest on runs that weren't added for it."]}}